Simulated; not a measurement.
{"film": "amorphous In–Ga–Zn oxide (In:Ga:Zn = 3:1:1)", "defect": "one added H", "series": "Added H atoms in amorphous In–Ga–Zn oxide (In:Ga:Zn = 3:1:1), from site to site", "method": "Plane-wave PAW DFT in our DFT code, at the one k-point (¼, ¼, ¼) and at the film's own fixed lattice. r²SCAN found the structures, with the middle of a smooth cutoff at 330 eV in the searches and then at 540 eV. HSE06, DD-PBE0 and HISS are single points at those structures, at 510 eV. DD-PBE0 has 1/ε∞ = 0.26 of exact exchange, by the film's calculated ε∞, and HISS is a double range-separated hybrid. An even number of electrons was relaxed without spin, and then tested for a lower magnetic state in r²SCAN, but in the hybrids only at saddles with a narrow gap. \"HSE06, relaxed\" is no single point, but has each structure converged again in HSE06. At each charge DFT relaxed starting structures about the site, and for a full shell that stayed there a learned potential proposed more. The lowest form at the site was taken, which needn't be the lowest in the cell. Where hops were searched, it then settled, step by step, into any lower minimum that it reaches with its electrons kept, either over less than 0.2 eV or, if that minimum is no hop away, by a way no higher than its lowest hop. Values are for the settled form unless they say otherwise. H was searched throughout one sphere, of radius 3.5 Å about an O, so its forms lie at different places. At +1 it's a hydroxyl. At −1 it was searched as H⁻ on metal, and separately as a hydroxyl beside two electrons that metals trap within 4.2 Å of the H, and a level takes the lower of those in each method unless it says otherwise. That second search mostly began by drawing two metals together as the O between them made way. It had no learned potential, hops or settling, so how fast its form arises is unknown, and charge 0 wasn't started from it. A hop moves an O or H by over 1.5 Å to another site, or changes what an H is bonded to. It keeps any trapped electrons at every minimum and saddle on its way, and in r²SCAN has a barrier back of at least 0.15 eV. Its barrier is r²SCAN's highest saddle over the start, with no zero-point energy or correction for images. Where it has several, those within 0.1 eV of that one were tested too, and some lower ones, as where its prefactor is large. Its rate adds the waiting time over any of them that lengthens the wait by a quarter or more in some method. An untested one may still be the slowest. A rate is along that one way, and counts no time in any minimum but the start. A hop's end may fall further. A single hop may be undone, so these aren't the activation energies of diffusion. Climbing-image nudged elastic bands (NEBs) ran towards the likeliest neighbouring minima. A saddle was sought at each hump, and any that converged was relaxed down both sides, until saddles, or NEBs with no hump, joined the two ends, or a few rounds had run. The lowest hops found are given, with each sort of end in turn. Rates are from harmonic transition-state theory with quantum modes and no thermal expansion, times Skodje and Truhlar's tunnelling factor for a parabolic barrier. A prefactor is one saddle's rate divided by exp(−barrier/kT), so it includes the zero-point energy, which the barrier leaves out. Every method's rate has r²SCAN's prefactor, in which any other mode within 15 cm⁻¹ of zero counts as 15. The modes are the whole cell's, at the lower cutoff. Structures and charges are r²SCAN's. In, Ga and Zn count as bonded to O within 2.65, 2.35 and 2.5 Å, and to H within 2.45, 2.2 and 2.25. A bond to O is broken or made if it passes that by 0.15 Å on both sides. Coordinates are in Å from the O, the vacant site, the H or the middle of two H.", "film's_making": "The film is modelled by 8 cubic, periodic and stoichiometric cells of 168 atoms, with no surface and no hydrogen of their own. A learned potential cooled each from a melt, at 10 K/ps from 1,900 to 700 K, at no pressure. r²SCAN relaxed the cells to zero pressure, though a cube keeps a shear stress of about 1 GPa, and aged them: it put a vacancy (neutral, and +2) or a proton at each O, or a hydride beside each metal atom, relaxed, undid that and relaxed again, and kept any form that was over 0.04 eV lower with no O–O or metal–metal bond. A wider search can still find lower ones. A sputtered or ALD film isn't made so, and its structure may differ.", "known_errors": "At 34 sites r²SCAN's search was repeated with twice the effort and another seed. Of their 50 lowest barriers, 37 stayed within 0.05 eV. The rest moved by a median of 24%, and three several-fold, mostly as the defect began in another form. At the full cutoff and with opposite finite differences, 12 hops' r²SCAN prefactors moved by 0.08 of a decade (root mean square; 20%), but the harmonic approximation itself wasn't tested. Converged again in cells eight times as large, in r²SCAN at the lower cutoff, 61 barriers moved by 0.10 eV (root mean square; 12% of their mean), and most where the defect rearranges the film widely. Nine more had saddles whose filled level lay over r²SCAN's conduction edge or within 0.3 eV of it, and at least four of those ionised. Even with their electrons kept at the defect, the nine fell by 25% on average (17% in HSE06 at those structures), and two by over 75%. At the same structures, 31 r²SCAN barriers differed in VASP by 0.05 eV (root mean square; 6%). Against the RPA at the same structures, 36 barriers of defects with H were on average 12% lower in r²SCAN, and 7 to 8% in HSE06 and DD-PBE0, while HISS's scattered by 12%. For 24 of bare vacancies, the root mean square difference was 5% in HSE06 and DD-PBE0, 10% in r²SCAN and 14% in HISS. ", "lab_check": "We found no measurement of single hops in a film, or of H⁻'s, so only H⁺'s long-range diffusion was tested. For H⁺ in crystalline In₂O₃, HSE06's diffusivity at 450 °C was 6 times the measured one, within our bar of 30 times, but its activation energy was 44% (0.21 eV) too high, which misses our bar of 25%. In amorphous InGaZnO₄, HSE06's diffusivity (a geometric mean of eight cells) was off from four measured ones by a factor of 12 (from the logarithms' root mean square), within the bar of 30, being about 12 times too low at 100 °C and 19 times too high at 400. Its activation energy was 54% (0.44 eV) over the slope through those four, which misses the bar of 25%, and the other methods' were 46 to 68% over. The search was widened after the first comparison, in which HSE06 had a factor of 14 and 61%. The four are from one study, by way of a later paper's figure, of films rich in H whose ratio we took to be 1:1:1, and don't lie on one line: deuterium's slope up to 200 °C is 0.89 eV, and H's from 300 °C is 1.29. In crystalline ZnO, where we set no bar as measured slopes disagree, HSE06's diffusivity at 300 °C was about 85 times two measured ones, which traps may lower. Models of films' anneals and transistors' drift that were built on like calculations have missed their tests against measurements.", "cell": {"atoms": "In42 Ga14 Zn14 O98", "side_Å": 12.97, "film's_density_g/cm³": 6.27}, "site": "cell 8, site 110, an O that was chosen at random, apart from its cell's others", "charges": [{"charge": "+1", "start": {"hydrogen_is": "a hydroxyl", "hydrogen": [{"nearest_O_Å": 0.974, "next_O_Å": 1.88, "between_those_O_Å": 2.62, "nearest_O's_metals": "In at 2.23 Å (6 O), In at 2.24 Å (6 O), Zn at 2.34 Å (6 O)", "Bader_charge_e": 0.57}]}, "search": "18 relaxations at neighbouring places, 24 NEBs and 35 saddles", "hops": [{"hop": "the proton moves to another O", "saddles_on_the_way": 2, "H_moves_Å": [2.78], "film's_change": {"furthest_move": "O by 0.26 Å"}, "saddle": {"its_unstable_mode_moves_most": "H", "hydrogen": [{"nearest_O_Å": 1.21, "next_O_Å": 1.23, "between_those_O_Å": 2.38, "nearest_O's_metals": "In at 2.08 Å (6 O), In at 2.09 Å (6 O), Zn at 2.26 Å (5 O)", "Bader_charge_e": 0.6}], "atoms_within_3.5_Å_of_the_moving_H_xyz": "H 0.00 0.00 0.00; O -0.81 -0.80 0.42; O 0.99 0.72 0.10; In 0.82 -1.02 1.70; In -2.42 -0.14 -0.72; O -1.83 1.77 0.26; In 0.01 2.27 1.21; O 0.35 0.82 2.79; In 1.87 2.03 -1.33; O -1.35 -0.72 -2.66; Ga 0.19 0.16 -3.14; O 0.34 1.90 -2.66; O 1.81 -0.66 -2.67; O 0.39 -3.16 1.11; Zn -1.58 -2.89 0.77", "imaginary_wavenumber_cm⁻¹": 949}, "end": {"hydrogen_is": "a hydroxyl", "hydrogen": [{"nearest_O_Å": 0.967, "next_O_Å": 2.41, "between_those_O_Å": 2.92, "nearest_O's_metals": "In at 2.26 Å (5 O), In at 2.28 Å (5 O), In at 2.29 Å (6 O)", "Bader_charge_e": 0.55}]}, "end_over_the_start_eV": {"r²SCAN": 0.06, "HSE06": 0.03, "DD-PBE0": 0.04, "HISS": 0.04, "HSE06, relaxed": 0.03}, "barrier_eV": {"r²SCAN": 0.58, "HSE06": 0.5, "DD-PBE0": 0.51, "HISS": 0.47, "HSE06, relaxed": 0.5}, "barrier's_range_across_methods": {"eV": 0.11, "percent_of_their_mean": 21}, "zero-point_change_eV": -0.1, "other_saddles_that_slow_it": [{"over_r²SCAN's_highest_eV": {"r²SCAN": -0.04, "HSE06": -0.02, "DD-PBE0": -0.03, "HISS": -0.02}, "imaginary_wavenumber_cm⁻¹": 189, "zero-point_change_eV": -0.01, "prefactor_THz": {"100 °C": 17.0, "250 °C": 17.0, "400 °C": 17.0}}], "rates": {"100 °C": {"prefactor_THz": 88.0, "log10_of_the_rate_per_second": {"r²SCAN": 5.8, "HSE06": 6.6, "DD-PBE0": 6.6, "HISS": 7.0, "HSE06, relaxed": 6.6}, "range_in_decades": 1.2, "H's_rate_over_D's": 1.9}, "250 °C": {"prefactor_THz": 38.0, "log10_of_the_rate_per_second": {"r²SCAN": 7.7, "HSE06": 8.3, "DD-PBE0": 8.3, "HISS": 8.6, "HSE06, relaxed": 8.4}, "range_in_decades": 0.9, "H's_rate_over_D's": 1.8}, "400 °C": {"prefactor_THz": 24.0, "log10_of_the_rate_per_second": {"r²SCAN": 8.8, "HSE06": 9.3, "DD-PBE0": 9.3, "HISS": 9.5, "HSE06, relaxed": 9.3}, "range_in_decades": 0.7, "H's_rate_over_D's": 1.7}}, "notes": ["Its rates, and H's over D's (in r²SCAN), count the other saddle given too, while the barrier and the prefactor beside them are those of r²SCAN's highest alone. A height over it is from single points at both saddles, as the search left them, with spin tested only at a narrow gap. Relaxed HSE06 takes HSE06's."]}, {"hop": "the proton moves to another O", "saddles_on_the_way": 1, "H_moves_Å": [2.28], "film's_change": {"furthest_move": "O by 0.42 Å", "bonds_broken": "2 In–O"}, "saddle": {"its_unstable_mode_moves_most": "H", "hydrogen": [{"nearest_O_Å": 1.201, "next_O_Å": 1.26, "between_those_O_Å": 2.46, "nearest_O's_metals": "In at 2.03 Å (4 O), In at 2.13 Å (5 O)", "Bader_charge_e": 0.6}], "atoms_within_3.5_Å_of_the_moving_H_xyz": "H 0.00 0.00 0.00; O 0.23 -0.13 -1.17; O -0.22 0.21 1.23; Zn 0.97 -1.33 1.75; In -1.20 1.17 -1.78; In 2.32 0.22 -0.86; Zn -2.17 0.39 1.19; O 2.29 1.64 0.62; O 2.54 -1.26 0.69; O -2.87 0.39 -0.80; In 1.05 1.70 2.34; O -0.54 2.95 -1.04; O 0.64 -2.97 -1.01; O -2.59 -1.68 0.97; Zn -1.14 -3.16 0.18", "imaginary_wavenumber_cm⁻¹": 834}, "end": {"hydrogen_is": "a hydroxyl", "hydrogen": [{"nearest_O_Å": 0.975, "next_O_Å": 2.12, "between_those_O_Å": 3.09, "nearest_O's_metals": "Zn at 2.04 Å (6 O), Zn at 2.13 Å (4 O), In at 2.31 Å (6 O)", "Bader_charge_e": 0.56}]}, "end_over_the_start_eV": {"r²SCAN": 0.35, "HSE06": 0.34, "DD-PBE0": 0.35, "HISS": 0.4, "HSE06, relaxed": 0.33}, "barrier_eV": {"r²SCAN": 0.73, "HSE06": 0.72, "DD-PBE0": 0.74, "HISS": 0.86, "HSE06, relaxed": 0.69}, "barrier's_range_across_methods": {"eV": 0.17, "percent_of_their_mean": 23}, "zero-point_change_eV": -0.13, "rates": {"100 °C": {"prefactor_THz": 450.0, "log10_of_the_rate_per_second": {"r²SCAN": 4.8, "HSE06": 4.9, "DD-PBE0": 4.7, "HISS": 3.1, "HSE06, relaxed": 5.4}, "range_in_decades": 2.3, "H's_rate_over_D's": 4.6}, "250 °C": {"prefactor_THz": 130.0, "log10_of_the_rate_per_second": {"r²SCAN": 7.1, "HSE06": 7.1, "DD-PBE0": 7.0, "HISS": 5.9, "HSE06, relaxed": 7.5}, "range_in_decades": 1.7, "H's_rate_over_D's": 3.0}, "400 °C": {"prefactor_THz": 69.0, "log10_of_the_rate_per_second": {"r²SCAN": 8.4, "HSE06": 8.4, "DD-PBE0": 8.3, "HISS": 7.4, "HSE06, relaxed": 8.7}, "range_in_decades": 1.3, "H's_rate_over_D's": 2.4}}}, {"hop": "the proton moves to another O", "saddles_on_the_way": 2, "H_moves_Å": [3.15], "film's_change": {"furthest_move": "O by 0.64 Å", "move_over_0.5_Å": "1 O", "bonds_broken": "1 In–O and 1 Zn–O", "bonds_made": "1 In–O and 1 Zn–O"}, "saddle": {"its_unstable_mode_moves_most": "H", "hydrogen": [{"nearest_O_Å": 1.191, "next_O_Å": 1.25, "between_those_O_Å": 2.41, "nearest_O's_metals": "Zn at 2.11 Å (4 O), In at 2.18 Å (6 O), In at 2.38 Å (6 O), Zn at 2.49 Å (4 O)", "Bader_charge_e": 0.57}], "atoms_within_3.5_Å_of_the_moving_H_xyz": "H 0.00 0.00 0.00; O -0.64 -0.49 -0.87; O 0.46 0.83 0.81; Zn 0.40 -1.75 1.01; In -0.35 1.87 -0.90; Zn -1.36 0.70 2.12; O -2.20 1.35 0.42; Zn -2.69 -0.37 -0.40; O 2.32 -1.35 0.86; O -0.62 -1.21 2.47; In 0.36 -1.08 -2.72; In 2.56 0.86 1.32; O 0.65 1.14 -2.73; O 0.37 -3.01 -0.43; Zn -1.60 -2.89 -0.89", "imaginary_wavenumber_cm⁻¹": 917}, "end": {"hydrogen_is": "a hydroxyl", "hydrogen": [{"nearest_O_Å": 0.977, "next_O_Å": 1.8, "between_those_O_Å": 2.66, "nearest_O's_metals": "In at 2.18 Å (6 O), In at 2.31 Å (6 O), Zn at 2.40 Å (5 O), Zn at 2.43 Å (5 O)", "Bader_charge_e": 0.55}]}, "end_over_the_start_eV": {"r²SCAN": 0.58, "HSE06": 0.57, "DD-PBE0": 0.57, "HISS": 0.61, "HSE06, relaxed": 0.56}, "barrier_eV": {"r²SCAN": 0.85, "HSE06": 0.87, "DD-PBE0": 0.88, "HISS": 0.95, "HSE06, relaxed": 0.86}, "barrier's_range_across_methods": {"eV": 0.1, "percent_of_their_mean": 11}, "zero-point_change_eV": -0.12, "rates": {"100 °C": {"prefactor_THz": 1500.0, "log10_of_the_rate_per_second": {"r²SCAN": 3.7, "HSE06": 3.5, "DD-PBE0": 3.3, "HISS": 2.3, "HSE06, relaxed": 3.5}, "range_in_decades": 1.3, "H's_rate_over_D's": 4.7}, "250 °C": {"prefactor_THz": 440.0, "log10_of_the_rate_per_second": {"r²SCAN": 6.5, "HSE06": 6.3, "DD-PBE0": 6.2, "HISS": 5.5, "HSE06, relaxed": 6.3}, "range_in_decades": 1.0, "H's_rate_over_D's": 3.0}, "400 °C": {"prefactor_THz": 240.0, "log10_of_the_rate_per_second": {"r²SCAN": 8.0, "HSE06": 7.9, "DD-PBE0": 7.8, "HISS": 7.3, "HSE06, relaxed": 7.9}, "range_in_decades": 0.7, "H's_rate_over_D's": 2.4}}}]}, {"charge": "−1", "start": {"hydrogen_is": "H on metal", "hydrogen": [{"nearest_O_Å": 2.223, "its_metals": "Zn at 1.72 Å (4 O), In at 1.76 Å (4 O)", "Bader_charge_e": -0.41}]}, "search": "22 relaxations at neighbouring places, 14 NEBs and 16 saddles", "ionising": "It can give electrons to the conduction band, as it becomes a hydroxyl. In r²SCAN the lowest such way found has its top 0.51 eV over the start. That is only an upper bound, and has no rate, since the band lies well over its true edge at this k-point. That way is lower than any hop that was found at this charge, so in r²SCAN it would probably ionise first.", "hops": [{"hop": "H moves among the metals", "saddles_on_the_way": 1, "H_moves_Å": [3.23], "film's_change": {"furthest_move": "O by 1.53 Å", "move_over_0.5_Å": "3 O", "bonds_broken": "2 In–O", "bonds_made": "2 Zn–O"}, "saddle": {"its_unstable_mode_moves_most": "H", "hydrogen": [{"nearest_O_Å": 2.161, "its_metals": "In at 1.81 Å (4 O), In at 2.14 Å (6 O)", "Bader_charge_e": -0.42}], "atoms_within_3.5_Å_of_the_moving_H_xyz": "H 0.00 0.00 0.00; In 0.16 1.75 -0.42; In 1.11 -1.19 -1.39; O -1.04 -1.89 -0.08; Ga -2.20 -0.47 0.30; O 1.98 0.83 -1.00; O -1.85 1.44 0.51; O 1.90 -1.82 0.50; O -1.56 -0.63 2.25; Zn 1.77 -0.59 2.11; Zn -0.26 -2.43 1.60; Zn -1.10 1.39 2.44; O 0.78 0.94 2.86; O -2.74 -0.29 -1.50; O -0.19 -0.68 -3.16; O -0.52 2.39 -2.23", "imaginary_wavenumber_cm⁻¹": 232}, "end": {"hydrogen_is": "H on metal", "hydrogen": [{"nearest_O_Å": 2.427, "its_metals": "In at 1.80 Å (5 O), In at 2.10 Å (4 O)", "Bader_charge_e": -0.41}]}, "end_over_the_start_eV": {"r²SCAN": -0.02, "HSE06": -0.12, "DD-PBE0": -0.13, "HISS": -0.24, "HSE06, relaxed": -0.12}, "barrier_eV": {"r²SCAN": 0.54, "HSE06": 0.5, "DD-PBE0": 0.5, "HISS": 0.5, "HSE06, relaxed": 0.5}, "barrier's_range_across_methods": {"eV": 0.05, "percent_of_their_mean": 9}, "zero-point_change_eV": -0.03, "rates": {"100 °C": {"prefactor_THz": 36.0, "log10_of_the_rate_per_second": {"r²SCAN": 6.2, "HSE06": 6.8, "DD-PBE0": 6.8, "HISS": 6.8, "HSE06, relaxed": 6.8}, "range_in_decades": 0.6, "H's_rate_over_D's": 1.4}, "250 °C": {"prefactor_THz": 33.0, "log10_of_the_rate_per_second": {"r²SCAN": 8.3, "HSE06": 8.7, "DD-PBE0": 8.7, "HISS": 8.7, "HSE06, relaxed": 8.7}, "range_in_decades": 0.4, "H's_rate_over_D's": 1.3}, "400 °C": {"prefactor_THz": 31.0, "log10_of_the_rate_per_second": {"r²SCAN": 9.4, "HSE06": 9.8, "DD-PBE0": 9.7, "HISS": 9.7, "HSE06, relaxed": 9.8}, "range_in_decades": 0.3, "H's_rate_over_D's": 1.3}}}, {"hop": "H moves among the metals", "saddles_on_the_way": 2, "H_moves_Å": [3.9], "film's_change": {"furthest_move": "O by 1.22 Å", "move_over_0.5_Å": "4 O and 1 Zn", "bonds_broken": "1 In–O and 2 Zn–O", "bonds_made": "2 Zn–O"}, "saddle": {"its_unstable_mode_moves_most": "H", "hydrogen": [{"nearest_O_Å": 2.14, "its_metals": "In at 1.84 Å (4 O), In at 2.22 Å (5 O)", "Bader_charge_e": -0.42}], "atoms_within_3.5_Å_of_the_moving_H_xyz": "H 0.00 0.00 0.00; In -1.48 -0.59 0.92; O 1.43 1.28 -0.94; In 0.12 2.18 0.41; O -1.12 1.29 1.82; O -0.25 -2.21 1.22; O -2.66 -0.49 -0.77; In 1.66 -1.56 1.87; In 0.96 0.67 -2.82; Zn -1.79 -1.34 -2.15; O -1.67 2.50 -0.80; O 2.10 -1.84 -1.96", "imaginary_wavenumber_cm⁻¹": 152}, "end": {"hydrogen_is": "H on metal", "hydrogen": [{"nearest_O_Å": 2.466, "its_metals": "Zn at 1.77 Å (4 O), In at 1.95 Å (4 O)", "Bader_charge_e": -0.44}]}, "end_over_the_start_eV": {"r²SCAN": 0.45, "HSE06": 0.49, "DD-PBE0": 0.49, "HISS": 0.59, "HSE06, relaxed": 0.48}, "barrier_eV": {"r²SCAN": 0.8, "HSE06": 0.76, "DD-PBE0": 0.76, "HISS": 0.76, "HSE06, relaxed": 0.75}, "barrier's_range_across_methods": {"eV": 0.05, "percent_of_their_mean": 6}, "zero-point_change_eV": -0.04, "rates": {"100 °C": {"prefactor_THz": 23.0, "log10_of_the_rate_per_second": {"HSE06": 3.2, "DD-PBE0": 3.1, "HISS": 3.1, "HSE06, relaxed": 3.2}, "range_in_decades": 0.1, "H's_rate_over_D's": 1.5}, "250 °C": {"prefactor_THz": 19.0, "log10_of_the_rate_per_second": {"HSE06": 6.0, "DD-PBE0": 6.0, "HISS": 6.0, "HSE06, relaxed": 6.0}, "range_in_decades": 0.1, "H's_rate_over_D's": 1.3}, "400 °C": {"prefactor_THz": 17.0, "log10_of_the_rate_per_second": {"HSE06": 7.6, "DD-PBE0": 7.5, "HISS": 7.5, "HSE06, relaxed": 7.6}, "range_in_decades": 0.0, "H's_rate_over_D's": 1.3}}, "notes": ["At the saddle, in r²SCAN, the highest filled level lies over the conduction edge or within 0.3 eV of it, so in a larger cell the band may take its electrons."]}]}], "note_on_the_runs": "A run of rough relaxations has up to four, with the time of all and the steps of the longest.", "run_times": ["rough r²SCAN relaxations of a search, in our DFT code, 11 runs (169 atoms): 204 to 599 s each on 8 vCPUs (AMD EPYC).", "rough r²SCAN bands, with their saddles and descents, in our DFT code, 38 runs (169 atoms): 275 to 3,284 s each on 8 vCPUs (AMD EPYC).", "r²SCAN saddle search and single point, in our DFT code, 6 runs (169 atoms): 240 to 530 s each on 8 vCPUs (AMD EPYC).", "single points in HSE06, DD-PBE0, HISS, with the search for lower states, in our DFT code, 10 runs (169 atoms): 38 to 112 s each on one H200.", "HSE06 saddle search and single point, in our DFT code, 5 runs (169 atoms): 26 to 42 s each on one H200.", "r²SCAN relaxation and single point, in our DFT code, 5 runs (169 atoms): 178 to 299 s each on 8 vCPUs (AMD EPYC).", "HSE06 relaxation and single point, in our DFT code, 5 runs (169 atoms): 21 to 22 s each on one H200.", "the whole cell's rough r²SCAN force constants, by finite differences, in our DFT code, 7 runs (169 atoms): 163 to 225 s each on one H200.", "the whole cell's rough r²SCAN force constants, by finite differences, in our DFT code (169 atoms): 218 s on one H100.", "single points in r²SCAN, HSE06, DD-PBE0, HISS, with the search for lower states, in our DFT code, 2 runs (169 atoms): 45 to 56 s each on one H100."]}